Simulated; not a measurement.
{"formula": "Y2O3", "space_group": "Ia-3", "property": "point defect", "of": {"defect": "P on Y's site", "site": ["Y", "24d", 0.2826, 0, 0.25]}, "method": {"name": "r²SCAN supercell at one k-point, searched from several starting structures in PBEsol, corrected for its size, and set against HSE06's band edges, with the energies of the states that are stable or nearly so from a larger supercell of 160 atoms", "program": "VASP 6.6.1, with our DFT code for the band edges and the permittivity, and pydefect 0.10.1 for the correction", "known_error": "This sort of defect wasn't checked systematically, but donors' levels deeper than 0.1 eV were 0.4 eV from measured ones on average, and anion vacancies' 0.6 eV; formation energies were 0.5 eV off for Schottky and Frenkel pairs, nearly all in halides, and a like calculation of neutral oxygen vacancies was 0.8 eV off; those tests had no larger supercell."}, "notes": ["Only the nearest neighbours are listed, so longer bonds may be left out. An element's sites are numbered in the order in which the structure lists them. HSE06 often makes so wide a gap too narrow, by a few tenths of an eV or, in the widest, by over 2 eV, so levels may lie further from one edge or both than is given, and one just inside the true gap may be missed. The edges' error also passes into the formation energies of charged states, and of those with a shallow or localised carrier.", "The remaining notes are on the crystal's structure and ground state.", "The gap in r²SCAN is typically 20 to 30% too narrow, by our tests."], "caution": "Some of these results are doubtful; see the notes after them.", "structure": {"cell": {"a": 10.61}, "sites": [["Y", "8a", 0, 0, 0], ["Y", "24d", 0.2826, 0, 0.25], ["O", "48e", 0.0983, 0.1408, 0.6299]], "relaxed_in": "r²SCAN", "starting_structure": "a measured one from the Crystallography Open Database"}, "values": {"host_band_gap_eV": 5.65, "stable_charges": [2, 0], "further_charges_may_be_stable": true, "transition_levels": [{"charges": "+2/0", "above_valence_band_eV": 3.71, "below_conduction_band_eV": 1.94}], "formation_energy_with_fermi_level_at_valence_band_top_eV": {"+2": -3.84, "+1": 0.71, "0": 3.59}, "formation_energy_with_fermi_level_in_mid_gap_eV": 1.81, "growth_for_these_energies": {"favours_the_defect": "most", "chemical_potentials_from_elements_at_0_K_eV": {"P": -0.09, "Y": -3.66}, "in_equilibrium_with": ["solid YP from the Materials Project", "solid YPO₄ from the Materials Project"]}}, "ground_state": {"method": "r²SCAN", "program": "our DFT code", "energy_above_hull_meV_per_atom": 0, "magnetic_order": "none"}, "notes_on_the_results": {"notes": ["Charges from +2 to 0 were calculated, in a supercell of 80 atoms whose images lie 10.6 Å apart. There, at one mean-value k-point, away from Γ, VASP relaxed 25 defect structures with PBEsol, and then, with r²SCAN, the best at each charge that the defect held. A relaxation stops, often at its first step in the second functional, once it is predicted to gain under 4 meV more in the first or 8 meV in the second, and that gain is counted. One that runs out of steps may have up to 50 meV left. The size correction (after Kumagai and Oba) uses a static permittivity of 12.8. Each of two sites of Y had its own search through the charges. The numbers here are for the site Y2, on which the defect costs least in r²SCAN, to within 0.05 eV, at a charge of 0.", "Aligned by the mean electrostatic potential, HSE06's valence-band top lies 0.74 eV below r²SCAN's, and its conduction-band bottom 0.24 eV above r²SCAN's, whose gap is 4.67 eV with the supercell's settings. Unless it is said below, a deep level stays put while those edges move, so its depth changes by that edge's shift.", "With r²SCAN, VASP also relaxed the states that are stable or nearly so in a larger supercell, of 160 atoms whose images lie 15.0 Å apart, and corrected them likewise. That changed their energies by −0.01 eV at +2, +0.05 eV at +1 and +0.03 eV at 0. The results include those changes, while the structures and any other state's energy are the first cell's. Counting from the valence-band top, the first cell alone gave (+2/0) at 3.70 eV.", "The level (+2/0) takes more than one electron at once (negative U), and there the charge +1 lies 0.84 eV higher.", "At a charge of +2, it has 4 O at 1.58 Å, where Y had 6 O at 2.25 to 2.33 Å (of which 2 O are now 3.03 Å away), and lies 0.4 Å off the site, and 2 O atoms have moved 0.9 Å towards the defect's site. At a charge of 0, it has 3 O at 1.68 Å, where Y had 6 O at 2.25 to 2.33 Å (of which 3 O are now 2.89 to 3.19 Å away), and lies 0.4 Å off the site.", "No run was made at a negative charge, since the search stops where PBEsol shows no level of the defect's own for more electrons, so such a state isn't ruled out.", "The levels on the other site are only for information, and are from r²SCAN's energies in the first supercell, counted from HSE06's valence-band top. On Y1 it costs 1.70 eV more in mid-gap, and has (+2/0) at 2.81 eV.", "O₂ is taken as no richer than at 1000 K and 1 bar, and all else is at 0 K. With the Fermi level less than 1.92 eV above the valence-band top its energy is below zero, so it would form until it had pushed the Fermi level back.", "The functionals r²SCAN, HSE06 and DD-RSH-CAM agree that this defect can turn positive (a donor level), and that it is stable at a charge of +2 and 0. A level counts here however deep it is, and needn't dope the crystal. Further charges may be stable in each. The one level that can be compared is (+2/0): r²SCAN, HSE06 and DD-RSH-CAM put it 66%, 67% and 70% of the way up their gaps, and differ by 4% of the gap. These results aren't independent: each hybrid starts from r²SCAN's structures and spins and tries no other charge, and r²SCAN takes HSE06's band edges.", "Across a series of dopants on Y's site in this crystal, r²SCAN, HSE06 and DD-RSH-CAM mostly agree on the trend of the levels that all three give as values. Among 10 dopants, 11 pairs of those levels have the same charges and lie at least 5% of the gap apart in some functional, and all three put 9 of these pairs in the same order. That leaves out any level that one of them doesn't settle, on which they may agree less. On whether a dopant can turn positive, negative, both or neither anywhere in the gap, they agree for 6 of the 8 whose stable charges all three give.", "The remaining notes are on the crystal's structure and ground state.", "Only estimates put some other structures of this formula higher, so one may still be lower. They rest partly on a stored DFT result in ABINIT's r²SCAN, shifted by a fit to the scale of our DFT code's r²SCAN, and partly on structures that a learned potential relaxed, and DFT didn't."]}, "run_times": {"this_property": ["Our DFT code, r²SCAN single point (40 atoms, 3×3×3 k-mesh): 11 s on 4 vCPUs (Intel Xeon 6975P-C).", "Our DFT code, HSE06 single point with band energies (40 atoms, 2×2×2 k-mesh, bands at 2 k-points): 1.7 min on 16 vCPUs (AMD EPYC).", "Our DFT code, r²SCAN single point with band energies (40 atoms, 32 k-points, bands at 4 k-points): 79 s on 4 vCPUs (AMD EPYC 7R43).", "Our DFT code, r²SCAN DFPT Γ-point phonons, permittivity and Born charges with their ground state (40 atoms, 3×3×3 k-mesh, further k-points of its own for the field's response): 6 s on one H100 GPU.", "pydefect, finite-size charge corrections, 19 runs: 2 to 4 s each on 4 vCPUs, summing to 42 s.", "Its runs, timed or not, include those on the perfect crystal, and any on an element, but not those behind its hull of competing phases."]}}